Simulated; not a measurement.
{"formula": "MgGe0.625Si0.375As2", "space_group": "I-42d", "property": "random alloy", "of": {"alloy": "MgGe1-xSixAs2", "x": 0.375}, "method": {"name": "r²SCAN on a special quasirandom cell of 96 atoms, at 0 K and without the entropy of mixing; the gap is HSE06's without spin–orbit coupling, self-consistent on one k-point, plus what a dense mesh adds in the end members, and with degenerate band edges averaged", "program": "The DFT code, and icet 4.0 for the arrangement", "known_error": "In our tests on 14 alloys of tetrahedral semiconductors, the gap (with spin–orbit coupling, where that was calculated) was on average 0.2 eV narrower than the measured one (mostly at low temperature); outside the nitrides the bowing was on average 0.1 eV off, and usually too small; and six alloys' interaction parameters lay on average 0.03 eV from those fitted to phase diagrams, usually above."}, "notes": ["The gap with spin–orbit coupling is HSE06's, less the 0.05 eV that the coupling takes from the end members' gaps in r²SCAN, in proportion.", "The distances are means over each shared site's 4 nearest atoms."], "values": {"band_gap_eV": 1.8, "band_gap_with_spin_orbit_eV": 1.75, "gap_type": "direct", "valence_top_at": "Γ", "conduction_bottom_at": "Γ", "bowing_at_this_x_eV": 0.27, "end_members_gaps_in_this_structure_eV": {"MgGeAs2": 1.51, "MgSiAs2": 1.81}, "mixing_energy_meV_per_atom": 0.5, "interaction_parameter_eV_per_shared_site": 0.009, "formation_energy_eV_per_atom": -0.382, "density_g_per_cm3": 3.95, "volume_Å3_per_atom": 24.18, "volume_above_vegards_law_percent": 0.0, "mean_nearest_neighbour_distances_Å": {"Ge–As": 2.43, "Si–As": 2.36}}, "structure": {"cell": {"a": 5.945, "c": 10.946}, "sites": [["Mg", "4a", 0, 0, 0], [{"Ge": 0.625, "Si": 0.375}, "4b", 0, 0, 0.5], ["As", "8d", 0.2795, 0.25, 0.125]], "relaxed_in": "r²SCAN", "starting_structure": "one between the relaxed MgGeAs2 and MgSiAs2, both begun in the structure of MgGeAs2, which is a calculated one from the Materials Project"}, "ground_state": {"method": "r²SCAN", "program": "dft", "energy_above_hull_meV_per_atom": 5}, "notes_on_the_results": {"notes": ["Two conduction states at Γ cross in this series. One is zinc blende's s-like state, which is the lower of the two in MgGeAs2. The cations' order folds the other to Γ from zinc blende's zone boundary, and it's the lower in MgSiAs2, whose least gap needn't be at Γ. This cell's edge is the s-like one, by an unfolding of its semilocal levels onto zinc blende, with the shift that HSE06 gives them in the end members. The bowing is taken between the end members' HSE06 gaps to that same state, which are 1.51 eV in MgGeAs2 and 2.46 in MgSiAs2.", "Among measured and predicted phases the hull is of MgSiAs2 (I-42d), Mg3As2 (Ia-3), GeAs (C2/m) and GeAs2 (Pbam), and lies 4 meV per atom below the end members in this structure, from which the mixing energy is taken.", "The structure is the supercell's average, in MgGeAs2's symmetry, and the atoms lie up to 0.09 Å from its sites. A learned potential took the relaxation's first steps, and DFT finished it.", "The formation energy is relative to hcp Mg, diamond Ge, diamond Si and black As (not its usual form)."]}, "run_times": {"this_property": ["r²SCAN single point, 2 runs (8 atoms): 14 s (200 k-points) and 26 s (75 k-points, spin-polarised) on 4 vCPUs (Intel Xeon Platinum 8488C).", "r²SCAN relaxation (8 atoms, 75 k-points, 5 steps): 11 s on 4 vCPUs (Intel Xeon 6975P-C).", "r²SCAN single point with band energies, 2 runs (8 atoms, 75 k-points): 7 s (bands at 14 k-points) and 12 s (bands at 49 k-points) on 4 vCPUs (Intel Xeon 6975P-C).", "The learned potential PET-MAD, first guess at the structure, which DFT may not use (8 atoms): 13 s on 4 vCPUs (AMD EPYC).", "r²SCAN single point, 4 runs (8 atoms): from 9 s (75 k-points, spin-polarised) to 11 s (96 k-points) on 4 vCPUs (AMD EPYC), summing to 40 s.", "r²SCAN relaxation (8 atoms, 75 k-points, 5 steps): 10 s on 4 vCPUs (AMD EPYC).", "r²SCAN relaxation (96 atoms, 2×2×2 k-mesh, 5 steps): 2.1 min on 16 vCPUs (AMD EPYC).", "r²SCAN single point with band energies, 4 runs (8 atoms): from 7 s (12 k-points, bands at 5 k-points) to 10 s (75 k-points, bands at 38 k-points) on 4 vCPUs (AMD EPYC), summing to 32 s.", "r²SCAN single point with band energies (96 atoms, 1 k-point, bands at 1 k-point): 23 s on 16 vCPUs (AMD EPYC).", "The learned potential PET-MAD, relaxations of the shaken end members, with the choice of their supercell (96 atoms): 54 s on 4 vCPUs (AMD EPYC).", "HSE06 single point with band energies, 4 runs (8 atoms, bands at 5 k-points): from 18 s (12 k-points) to 26 s (75 k-points) on 16 vCPUs (AMD EPYC), summing to 86 s.", "icet and the learned potential PET-MAD, search for a special quasirandom structure, and its relaxation to start DFT from (96 atoms): 40 s on 4 vCPUs (AMD EPYC).", "r²SCAN+SOC single point with band energies, 2 runs (8 atoms, 12 k-points, bands at 5 k-points): 15 to 17 s each on 4 vCPUs (AMD EPYC).", "HSE06 single point with unfolded bands (96 atoms, 1 k-point, bands at 1 k-point): 11 min on 32 vCPUs (AMD EPYC).", "HSE06 single point with unfolded bands, 2 runs (8 atoms, 12 k-points, bands at 2 k-points): 61 to 94 s each on 16 vCPUs (Intel Xeon).", "r²SCAN single point with unfolded bands, 3 runs (bands at 2 k-points): from 3 s (8 atoms, 12 k-points) to 2.3 min (96 atoms, 1 k-point) on 16 vCPUs (Intel Xeon), summing to 2.5 min.", "Together these used 8.8 vCPU-hours.", "Its runs, timed or not, include those on its pure end members."]}}